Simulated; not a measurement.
{"formula": "Mn2RuRh9", "space_group": "P4/mmm", "property": "altermagnetism and spin splitting", "method": {"name": "r²SCAN", "program": "dft", "known_error": "Its classing of a given order agreed with a second analysis for all 137 antiferromagnets in our tests, so it is as sure as the calculated order and structure."}, "notes": ["The remaining notes are on the crystal's structure and ground state.", "r²SCAN can give a metal moments that are too large, or that the real one lacks, and can choose the wrong order."], "values": {"is_altermagnet": false, "largest_spin_moment_within_a_sphere_μB": 3.74}, "structure": {"cell": {"a": 3.791, "c": 11.444}, "sites": [["Mn", "2g", 0, 0, 0.3349], ["Ru", "1a", 0, 0, 0], ["Rh", "1c", 0.5, 0.5, 0], ["Rh", "2e", 0, 0.5, 0.5], ["Rh", "2h", 0.5, 0.5, 0.3323], ["Rh", "4i", 0, 0.5, 0.1637]], "relaxed_in": "r²SCAN", "starting_structure": "a calculated one from the Alexandria database"}, "ground_state": {"method": "r²SCAN", "program": "dft", "energy_above_hull_meV_per_atom": 14, "magnetic_order": "antiferromagnetic"}, "notes_on_the_results": {"notes": ["In the calculated order, spins are opposed in 1/5 of the Mn–Mn pairs at 3.79 Å and in half at 5.36 Å. The real crystal's pattern can be another.", "It isn't an altermagnet, since an inversion takes one spin's atoms to the other's, which makes the two spins' bands the same at every k-point. None of the orders that were searched is one."]}}